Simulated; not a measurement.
{"material": "YNi on AlGaN₂(000-1)", "family": "contacts to nitride semiconductors", "design": {"semiconductor": "AlGaN2", "face": "(000-1)", "contact": "YNi"}, "name": "YNi on AlGaN₂(000-1)", "semiconductor": "AlGaN2", "semiconductor_face": "(000-1)", "contact": "YNi", "contact_structure": "relaxed from COD 2106095", "contact_space_group": "Pnma", "spin": "none, so any magnetic order is left out", "terminating_element": null, "segregated_element": null, "method": "Periodic cells of alternating semiconductor and contact, each with two interfaces and its own orientation of the contact, which takes the strain. The learned potential PET-MAD chose each cell's endings and arrangement. Our DFT code then relaxed all but the semiconductor's middle in r²SCAN (PAW, 480 eV). A barrier joins r²SCAN's Fermi level to the bulk's HSE06 band edges through the electrostatic potential in that middle, with spin–orbit coupling in the valence edge. It is the named face's, and the interface energy is the mean of that face's and the opposite one's. The interface energy is against the bulk semiconductor and the strained contact, whose strain energy is the learned potential's, at the chemical potentials given, which are in the middle of any range that is left free, and against the pure element for any added atoms. That with no reservoir has each cell at the potentials that favour it least, of those that the two crystals allow with the difference between the two mixed elements held as given. A relaxation has settled once its forces are under 0.12 eV/Å and the next step promises under 0.03 eV, or once they are under 0.35 eV/Å and two steps have gained under 0.03 eV.", "check_against_measurements": {"summary": "This method failed its comparison with measurements on such contacts. Against published electron barriers of 13 contacts on GaN and AlN, it was 1.16 eV off (root mean square), though studies of n-type and p-type layers differ by more than that among themselves. Within one study, the difference between two contacts was 1.00 eV off, which is worse than the 0.42 eV of predicting none. AlGaN₂, BN, most compounds and interface energies are unchecked. That comparison came before the search was made to favour stoichiometric faces, and a rerun of most of its cases was still worse than predicting none. The calculated gaps of GaN and AlN are 3.15 and 5.61 eV, against a measured 3.43 (Liu et al., MRS Proceedings) and 6.02 (Physical Review B 82, 075208, 2010). So these values are this method's, and aren't known to be a real contact's.", "properties": {}}, "notes": ["across this face the ordered alloy is a stack of pure planes, and each face is tried with only three of its four endings, so which parent compound's layer the contact meets, and a surplus of up to a plane, needn't be a preference", "on this polar face the barrier is rough, as the potential's slope in the semiconductor's middle is followed in a straight line to the face", "every interface is clean and at 0 K; the search lets the outer 3 to 4 Å of each crystal mix, which for a reactive metal can take up most or all of the contact, as that may be only 11 Å thick", "the search is short and can miss the lowest arrangement, and the barriers have no image lowering or band bending", "the k-mesh is shifted to leave out the zone's centre, so states at a band's very edge aren't sampled; a negative barrier means that the Fermi level lies in the band, and its size is rough", "VASP supplied the band edges' small steps from the k-mesh to the true extrema, and the spin–orbit shift", "the two mixed elements' chemical potentials differ as the energies of formation of AlN and GaN do, or as nearly as the contact allows", "in choosing the cells, any more or less N than a stoichiometric face has was priced at whichever end of the semiconductor's range of chemical potentials favours it least", "AlGaN₂ is an ordered crystal, which stands for the alloy with equal parts", "the search could add or remove outer atoms, so the element that meets the contact needn't be the one that usually ends this face"], "caution": "Some of these results are doubtful; see the notes after them.", "electron_barrier_eV": 1.03, "hole_barrier_eV": 3.16, "hse06_band_gap_eV": 4.18, "interface_energy_J_per_m2": -0.55, "interface_energy_with_no_reservoir_J_per_m2": 0.37, "values_are": "means over the cells", "cells_without_a_result": 0, "barrier_standard_error_eV": 0.27, "barrier_standard_error_is": "from the 0.27 eV by which such a contact's cells usually scatter", "chemical_potentials_against_the_elements_eV": {"Al": -2.6, "Ga": -0.65, "N": -0.65, "Y": -0.39, "Ni": -0.39}, "cells": [{"contact_face": "(100)", "contact_strains_percent": [3.0, -0.7], "area_angstrom2": 68.5, "formula": "Al31Ga32N71Ni18Y25", "electron_barrier_eV": 1.03, "hole_barrier_eV": 3.16, "interface_energy_J_per_m2": -0.55, "rough_electron_barrier_at_the_opposite_face_eV": 1.32, "k_mesh": [6, 2, 1], "largest_force_eV_per_angstrom": 0.061, "relaxation_settled": true, "thickest_mixed_layer_angstrom": 3.8, "contact_atoms": 43, "contact_atoms_over_3.6_angstrom_from_the_semiconductors": 21, "structure_from_the_learned_potential": {"lattice_angstrom": [[4.718, 2.724, 0.0], [-6.291, 10.896, 0.0], [-1.903, 3.131, 34.217]], "species": ["N", "Ni", "Ni", "Ni", "Ni", "Ni", "Ni", "Y", "Y", "N", "N", "Y", "N", "N", "Y", "N", "N", "Y", "Y", "Ga", "Ga", "Ga", "N", "N", "N", "N", "N", "N", "N", "N", "Ga", "Ga", "Ga", "Ga", "Ga", "Al", "Al", "Al", "Al", "Al", "Al", "Al", "Al", "N", "N", "N", "N", "N", "N", "N", "N", "Ga", "Ga", "Ga", "Ga", "Ga", "Ga", "Ga", "Ga", "N", "N", "N", "N", "N", "N", "N", "N", "Al", "Al", "Al", "Al", "Al", "Al", "Al", "Al", "N", "N", "N", "N", "N", "N", "N", "N", "Ga", "Ga", "Ga", "Ga", "Ga", "Ga", "Ga", "Ga", "N", "N", "N", "N", "N", "N", "N", "N", "Al", "Al", "Al", "Al", "Al", "Al", "Al", "Al", "N", "N", "N", "N", "N", "N", "N", "N", "Ga", "Ga", "Ga", "Ga", "Ga", "Ga", "Ga", "Ga", "N", "N", "N", "N", "N", "N", "N", "N", "Al", "Al", "Al", "Al", "Al", "Y", "Al", "Al", "N", "N", "N", "N", "N", "N", "N", "N", "Y", "Y", "Y", "Y", "Y", "Y", "Ni", "Ni", "Ni", "Ni", "Ni", "Ni", "Y", "Y", "Y", "Y", "Y", "Y", "Ni", "Ni", "Ni", "Ni", "Ni", "Ni", "Y", "Y", "Y", "Y", "Y", "Y"], "cartesian_positions_angstrom": [[-4.338, 8.406, -14.178], [1.727, 4.64, -13.201], [-0.375, 8.125, -13.083], [-2.604, 11.978, -13.074], [1.694, 6.972, -12.688], [3.73, 3.45, -12.68], [-0.368, 10.698, -12.482], [-0.448, 5.718, -11.037], [1.571, 2.218, -11.039], [1.239, 6.674, -9.916], [3.247, 3.207, -9.928], [-2.666, 9.368, -10.951], [-0.788, 10.453, -10.648], [0.051, 3.673, -10.096], [2.88, 5.31, -10.598], [-4.234, 11.049, -9.953], [-2.003, 7.168, -9.945], [-1.414, 12.662, -10.494], [0.808, 8.802, -10.5], [0.012, 3.64, -8.142], [-4.63, 11.722, -8.108], [-1.601, 6.472, -8.106], [-1.524, 13.641, -7.3], [1.621, 8.202, -7.29], [3.115, 5.431, -7.447], [1.552, 2.647, -7.387], [-0.078, 5.468, -7.383], [-4.664, 8.2, -7.196], [-3.152, 10.854, -7.183], [-1.608, 8.183, -7.177], [3.138, 3.559, -8.039], [1.504, 6.389, -8.034], [-3.119, 9.088, -7.89], [-1.578, 11.796, -7.403], [-0.005, 9.074, -7.399], [0.038, 10.916, -5.251], [-3.186, 10.893, -5.29], [1.639, 8.129, -5.359], [-1.592, 8.135, -5.287], [3.139, 5.442, -5.487], [-0.007, 5.431, -5.458], [-0.004, 0.076, -5.366], [1.554, 2.724, -5.46], [-1.572, 11.823, -4.865], [-4.724, 11.822, -4.806], [0.019, 9.07, -4.862], [-3.131, 9.086, -4.77], [1.569, 6.331, -4.86], [-1.558, 6.339, -4.803], [3.123, 3.637, -4.863], [-0.016, 3.622, -4.876], [-1.573, 11.804, -2.846], [-4.718, 11.804, -2.846], [0.0, 9.08, -2.846], [-3.145, 9.08, -2.846], [1.573, 6.356, -2.846], [-1.573, 6.356, -2.846], [3.145, 3.632, -2.846], [0.0, 3.632, -2.846], [0.0, 10.896, -2.178], [-3.145, 10.896, -2.178], [1.573, 8.172, -2.178], [-1.573, 8.172, -2.178], [3.145, 5.448, -2.178], [0.0, 5.448, -2.178], [0.0, 0.0, -2.178], [1.573, 2.724, -2.178], [0.0, 10.896, -0.286], [-3.145, 10.896, -0.286], [1.573, 8.172, -0.286], [-1.573, 8.172, -0.286], [3.145, 5.448, -0.286], [0.0, 5.448, -0.286], [0.0, 0.0, -0.286], [1.573, 2.724, -0.286], [-1.573, 11.804, 0.286], [-4.718, 11.804, 0.286], [0.0, 9.08, 0.286], [-3.145, 9.08, 0.286], [1.573, 6.356, 0.286], [-1.573, 6.356, 0.286], [3.145, 3.632, 0.286], [0.0, 3.632, 0.286], [-1.573, 11.804, 2.252], [-4.718, 11.804, 2.252], [0.0, 9.08, 2.252], [-3.145, 9.08, 2.252], [1.573, 6.356, 2.252], [-1.573, 6.356, 2.252], [3.145, 3.632, 2.252], [0.0, 3.632, 2.252], [0.0, 10.896, 2.919], [-3.145, 10.896, 2.919], [1.573, 8.172, 2.919], [-1.573, 8.172, 2.919], [3.145, 5.448, 2.919], [0.0, 5.448, 2.919], [0.0, 0.0, 2.919], [1.573, 2.724, 2.919], [0.006, 10.892, 4.794], [-3.139, 10.9, 4.827], [1.565, 8.173, 4.802], [-1.567, 8.171, 4.795], [3.142, 5.441, 4.802], [-0.002, 5.447, 4.801], [-0.0, 0.007, 4.793], [1.575, 2.729, 4.794], [-1.542, 11.821, 5.396], [-4.735, 11.818, 5.384], [-0.008, 9.086, 5.424], [-3.141, 9.059, 5.385], [1.572, 6.356, 5.386], [-1.581, 6.36, 5.38], [3.147, 3.621, 5.425], [-0.0, 3.622, 5.381], [-1.604, 6.36, 7.31], [-0.013, 3.605, 7.311], [1.555, 0.932, 7.315], [-3.135, 9.055, 7.316], [-1.514, 11.839, 7.335], [1.564, 6.353, 7.328], [3.151, 3.618, 7.383], [-0.01, 9.094, 7.382], [-3.127, 10.909, 7.801], [-0.033, 5.431, 7.936], [3.137, 5.441, 8.024], [1.562, 8.171, 8.024], [-1.578, 8.164, 8.082], [1.562, 2.725, 8.084], [-6.264, 10.906, 8.142], [-4.698, 8.193, 8.14], [-0.113, 5.385, 9.765], [3.073, 5.466, 9.896], [1.552, 8.105, 9.898], [-1.511, 8.021, 9.958], [1.471, 2.856, 9.96], [-3.084, 10.937, 9.953], [0.044, 0.14, 10.053], [-4.577, 8.146, 10.051], [1.46, 6.294, 10.424], [-0.107, 3.679, 10.598], [-1.588, 6.245, 10.6], [0.027, 9.04, 10.63], [3.121, 3.679, 10.63], [-1.274, 11.98, 10.855], [-3.001, 8.863, 10.857], [1.452, 1.147, 10.86], [0.556, 5.77, 12.416], [2.837, 2.188, 12.456], [-1.404, 9.536, 12.449], [-0.559, 2.532, 12.79], [-2.804, 6.416, 12.8], [-4.827, 9.928, 12.918], [1.898, 4.109, 14.153], [-0.232, 7.75, 14.146], [-2.308, 11.38, 14.274], [2.141, 6.672, 14.42], [0.009, 10.339, 14.607], [4.258, 3.034, 14.578], [1.799, 1.656, 15.714], [-0.297, 5.248, 15.601], [-2.399, 8.912, 15.678], [-1.053, 12.16, 16.664], [3.161, 4.827, 16.584], [1.062, 8.452, 16.548], [-3.467, 10.73, 17.676], [0.715, 3.442, 17.638], [-1.367, 7.051, 17.609], [0.493, 0.924, 18.201], [-1.487, 4.579, 18.03], [-3.599, 8.194, 18.061], [2.819, 2.254, 19.332], [0.822, 5.904, 19.104], [-1.288, 9.548, 19.105], [-4.644, 9.92, 20.236], [-0.559, 2.832, 20.241], [-2.582, 6.376, 20.129]]}, "structure_relaxed_in_r2scan": {"lattice_angstrom": [[4.718, 2.724, 0.0], [-6.291, 10.896, 0.0], [-1.979, 3.085, 34.279]], "species": ["N", "Ni", "Ni", "Ni", "Ni", "Ni", "Ni", "Y", "Y", "N", "N", "Y", "N", "N", "Y", "N", "N", "Y", "Y", "Ga", "Ga", "Ga", "N", "N", "N", "N", "N", "N", "N", "N", "Ga", "Ga", "Ga", "Ga", "Ga", "Al", "Al", "Al", "Al", "Al", "Al", "Al", "Al", "N", "N", "N", "N", "N", "N", "N", "N", "Ga", "Ga", "Ga", "Ga", "Ga", "Ga", "Ga", "Ga", "N", "N", "N", "N", "N", "N", "N", "N", "Al", "Al", "Al", "Al", "Al", "Al", "Al", "Al", "N", "N", "N", "N", "N", "N", "N", "N", "Ga", "Ga", "Ga", "Ga", "Ga", "Ga", "Ga", "Ga", "N", "N", "N", "N", "N", "N", "N", "N", "Al", "Al", "Al", "Al", "Al", "Al", "Al", "Al", "N", "N", "N", "N", "N", "N", "N", "N", "Ga", "Ga", "Ga", "Ga", "Ga", "Ga", "Ga", "Ga", "N", "N", "N", "N", "N", "N", "N", "N", "Al", "Al", "Al", "Al", "Al", "Y", "Al", "Al", "N", "N", "N", "N", "N", "N", "N", "N", "Y", "Y", "Y", "Y", "Y", "Y", "Ni", "Ni", "Ni", "Ni", "Ni", "Ni", "Y", "Y", "Y", "Y", "Y", "Y", "Ni", "Ni", "Ni", "Ni", "Ni", "Ni", "Y", "Y", "Y", "Y", "Y", "Y"], "cartesian_positions_angstrom": [[-4.286, 8.429, -14.312], [1.79, 4.664, -13.295], [-0.29, 8.166, -13.137], [-2.519, 12.012, -13.134], [1.714, 6.979, -12.824], [3.754, 3.444, -12.822], [-0.286, 10.735, -12.539], [-0.365, 5.705, -11.04], [1.608, 2.284, -11.039], [1.322, 6.652, -9.913], [3.275, 3.272, -9.915], [-2.63, 9.384, -10.835], [-0.686, 10.505, -10.738], [0.061, 3.67, -10.074], [2.932, 5.329, -10.674], [-4.311, 11.217, -9.99], [-1.881, 7.002, -9.99], [-1.388, 12.741, -10.543], [0.899, 8.775, -10.544], [0.01, 3.639, -8.134], [-4.621, 11.719, -8.113], [-1.599, 6.482, -8.113], [-1.523, 13.622, -7.299], [1.6, 8.214, -7.296], [3.117, 5.432, -7.415], [1.548, 2.658, -7.371], [-0.071, 5.46, -7.369], [-4.654, 8.209, -7.174], [-3.159, 10.885, -7.156], [-1.59, 8.166, -7.156], [3.142, 3.559, -8.044], [1.506, 6.391, -8.042], [-3.084, 9.116, -8.081], [-1.571, 11.762, -7.495], [-0.036, 9.102, -7.494], [0.037, 10.917, -5.282], [-3.175, 10.899, -5.311], [1.616, 8.147, -5.381], [-1.585, 8.145, -5.311], [3.141, 5.445, -5.487], [-0.013, 5.437, -5.466], [-0.0, 0.05, -5.382], [1.556, 2.718, -5.466], [-1.566, 11.825, -4.805], [-4.73, 11.819, -4.784], [0.021, 9.076, -4.805], [-3.13, 9.089, -4.751], [1.568, 6.338, -4.842], [-1.565, 6.338, -4.784], [3.128, 3.636, -4.842], [-0.01, 3.626, -4.848], [-1.573, 11.804, -2.846], [-4.718, 11.804, -2.846], [0.0, 9.08, -2.846], [-3.145, 9.08, -2.846], [1.573, 6.356, -2.846], [-1.573, 6.356, -2.846], [3.145, 3.632, -2.846], [0.0, 3.632, -2.846], [0.0, 10.896, -2.178], [-3.145, 10.896, -2.178], [1.573, 8.172, -2.178], [-1.573, 8.172, -2.178], [3.145, 5.448, -2.178], [0.0, 5.448, -2.178], [0.0, 0.0, -2.178], [1.573, 2.724, -2.178], [0.0, 10.896, -0.286], [-3.145, 10.896, -0.286], [1.573, 8.172, -0.286], [-1.573, 8.172, -0.286], [3.145, 5.448, -0.286], [0.0, 5.448, -0.286], [0.0, 0.0, -0.286], [1.573, 2.724, -0.286], [-1.573, 11.804, 0.286], [-4.718, 11.804, 0.286], [0.0, 9.08, 0.286], [-3.145, 9.08, 0.286], [1.573, 6.356, 0.286], [-1.573, 6.356, 0.286], [3.145, 3.632, 0.286], [0.0, 3.632, 0.286], [-1.573, 11.804, 2.252], [-4.718, 11.804, 2.252], [0.0, 9.08, 2.252], [-3.145, 9.08, 2.252], [1.573, 6.356, 2.252], [-1.573, 6.356, 2.252], [3.145, 3.632, 2.252], [0.0, 3.632, 2.252], [0.0, 10.896, 2.919], [-3.145, 10.896, 2.919], [1.573, 8.172, 2.919], [-1.573, 8.172, 2.919], [3.145, 5.448, 2.919], [0.0, 5.448, 2.919], [0.0, 0.0, 2.919], [1.573, 2.724, 2.919], [0.005, 10.894, 4.806], [-3.138, 10.9, 4.838], [1.563, 8.173, 4.812], [-1.57, 8.172, 4.805], [3.142, 5.44, 4.812], [-0.002, 5.447, 4.811], [0.001, 0.006, 4.805], [1.574, 2.727, 4.805], [-1.545, 11.82, 5.393], [-4.73, 11.816, 5.38], [-0.009, 9.087, 5.412], [-3.141, 9.064, 5.38], [1.572, 6.356, 5.378], [-1.581, 6.36, 5.371], [3.147, 3.622, 5.412], [-0.0, 3.623, 5.371], [-1.605, 6.36, 7.318], [-0.012, 3.603, 7.318], [1.56, 0.931, 7.333], [-3.134, 9.058, 7.334], [-1.514, 11.838, 7.358], [1.564, 6.352, 7.338], [3.154, 3.617, 7.39], [-0.01, 9.094, 7.391], [-3.125, 10.908, 7.828], [-0.034, 5.43, 7.912], [3.136, 5.441, 8.0], [1.562, 8.168, 8.002], [-1.574, 8.16, 8.058], [1.563, 2.731, 8.059], [-6.264, 10.912, 8.115], [-4.692, 8.187, 8.116], [-0.112, 5.386, 9.761], [3.075, 5.466, 9.901], [1.55, 8.104, 9.905], [-1.511, 8.014, 9.963], [1.471, 2.861, 9.963], [-3.077, 10.936, 10.016], [0.048, 0.146, 10.056], [-4.569, 8.139, 10.058], [1.459, 6.29, 10.381], [-0.111, 3.682, 10.554], [-1.588, 6.236, 10.557], [0.016, 9.035, 10.578], [3.12, 3.672, 10.582], [-1.237, 11.999, 10.779], [-2.989, 8.845, 10.825], [1.447, 1.165, 10.825], [0.559, 5.752, 12.412], [2.807, 2.199, 12.478], [-1.398, 9.488, 12.478], [-0.567, 2.547, 12.802], [-2.786, 6.381, 12.836], [-4.839, 9.9, 12.907], [1.921, 4.124, 14.146], [-0.202, 7.74, 14.149], [-2.298, 11.371, 14.226], [2.111, 6.652, 14.435], [0.011, 10.315, 14.629], [4.254, 3.033, 14.573], [1.792, 1.638, 15.673], [-0.323, 5.209, 15.594], [-2.426, 8.907, 15.678], [-1.099, 12.153, 16.653], [3.147, 4.771, 16.599], [1.029, 8.429, 16.576], [-3.508, 10.719, 17.634], [0.701, 3.401, 17.603], [-1.394, 7.029, 17.579], [0.517, 0.915, 18.192], [-1.477, 4.538, 18.032], [-3.615, 8.221, 18.059], [2.808, 2.231, 19.352], [0.808, 5.86, 19.068], [-1.324, 9.549, 19.076], [-4.672, 9.924, 20.266], [-0.559, 2.789, 20.265], [-2.593, 6.36, 20.096]]}}], "notes_on_the_results": {"notes": ["in cell 1 one or more of the contact's atoms have at least four N neighbours, as in their nitride, which the mixed layer's thickness can miss; the barrier is that of this reacted interface", "in cell 1 the two interfaces together hold much more N than the semiconductor's formula gives, as the search could add and remove atoms; a real contact with less N to draw on could have another barrier", "in its cell the two crystals have mixed, so the interface isn't abrupt: the barrier there is that of the mixed layer found, and not of the contact's own crystal and face, and the interface energy includes the heat of that reaction, as far as this thin cell and short search let it go", "the search could add or remove atoms at the chemical potentials given, as if from a reservoir, and the interface energy includes what that gained; had the two crystals been their only source, with pure elements left over or the alloy's proportions shifted, the same cells would give 0.37 J/m², or less if those elements reacted in turn"]}, "run_times": ["structure search with the learned potential PET-MAD, 2 runs (163 to 177 atoms): 899 to 1,089 s each on 16 vCPUs (AMD EPYC).", "r²SCAN relaxation in our DFT code (177 atoms): 609 s on 16 vCPUs (AMD EPYC).", "r²SCAN single point in our DFT code (177 atoms): 1,060 s on 16 vCPUs (AMD EPYC)."]}